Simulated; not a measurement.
{"formula": "NaCl", "space_group": "Fm-3m", "property": "relaxed structure and ground state", "method": {"name": "optB86b-vdW", "program": "VASP 6.6.1", "in_general": "The crystal is relaxed with density functional theory in VASP, a plane-wave PAW code, using optB86b-vdW, a nonlocal van der Waals functional, with spin. DFT starts from a learned potential's guess (PET-MAD or PET-OMat) where that lies near the starting structure, and from the starting structure too where the guess goes far. A few collinear magnetic orders are tried wherever a moment survives, and the relaxation keeps the starting symmetry unless such an order lowers it. All this is at 0 K, for perfectly ordered crystals, without zero-point energy, spin–orbit coupling or a Hubbard U. VASP gives the energies, forces and stresses, and our own optimiser moves the atoms and the cell, with the stress corrected for the finite cutoff."}, "structure": {"cell": {"a": 5.615}, "sites": [["Na", "4a", 0, 0, 0], ["Cl", "4b", 0.5, 0.5, 0.5]], "relaxed_in": "optB86b-vdW", "starting_structure": "a measured one from the Crystallography Open Database", "before_relaxation": {"space_group": "Fm-3m", "cell": {"a": 5.639}, "sites": [["Na", "4a", 0, 0, 0], ["Cl", "4b", 0.5, 0.5, 0.5]]}}, "values": {"volume_Å3_per_atom": 22.13, "density_g_per_cm3": 2.19, "formation_energy_eV_per_atom": -2.014, "band_gap_eV": 5.16, "least_direct_gap_eV": 5.16, "magnetic_order": "none"}, "measured": ["Measured at 295 K: a = 5.639 Å (Jürgens et al., Inorganic Chemistry, 2000; COD 4300180). The relaxed volume is 1.3% smaller."], "notes_on_the_results": {"notes": ["Relaxed NaCl: space group Fm-3m, 2 atoms in the primitive cell, 22.13 Å³ per atom, 2.19 g/cm³", "Neighbours: Na has 6 Cl at 2.81 Å [NaCl₆ octahedron]. Cl has 6 Na at 2.81 Å. The shortest Na–Na distance is 3.97 Å.", "Formation energy: −2.014 eV per atom, from bcc Na (space group Im-3m) and Cl₂ molecules.", "Magnetism: no moments survive from a start with parallel spins.", "Band gap (optB86b-vdW): 5.16 eV, direct, at Γ."]}, "run_times": {"this_calculation": ["VASP, optB86b-vdW single point, 2 runs (2 atoms): 8 s (432 k-points) and 24 s (5×5×5 k-mesh, spin-polarised, light settings) on 16 vCPUs (AMD EPYC).", "The learned potential PET-OMat, finite-difference Hessian to precondition DFT's relaxation (2 atoms): 15 s on 4 vCPUs (AMD EPYC).", "VASP, optB86b-vdW relaxation (2 atoms, 5×5×5 k-mesh, 3 steps): 22 s on 16 vCPUs (AMD EPYC).", "VASP, optB86b-vdW single point with band energies (2 atoms, 6×6×6 k-mesh, bands at 70 k-points): 18 s on 16 vCPUs (AMD EPYC).", "Together these used 20 vCPU-minutes."]}}